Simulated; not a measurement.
{"formula": "Y2MgZrO6", "space_group": "P2_1/c", "property": "relaxed structure and formation energy", "method": {"name": "r²SCAN", "program": "dft", "known_error": "On oxides and halides in our tests, it missed measured formation enthalpies by 0.07 eV per atom and volumes by 1% on average. Its competing phases and elements may have used any of our builds. Put on one zero, their energies agreed within 0.13 meV per atom in nine of ten, but about one magnetic run in fifty ended in another state."}, "notes": ["A learned potential took the relaxation's first steps, and DFT finished it. No distortion of lower symmetry was looked for, except any that an order of spins or orbitals brings, so the crystal may be unstable against one.", "The hull is built from a list of measured and predicted phases of these elements, in the same method. Most of those were relaxed by a learned potential and then loosely by DFT, which in a few left the potential's cell as it was.", "In our tests the cohesive energies of 22 transition metals missed by 0.4 eV per atom on average, and a compound carries its elements' errors in proportion.", "A label such as O1 counts that element's sites, in the structure's order.", "The formation energy is relative to hcp Y (ferromagnetic in r²SCAN, unlike the real metal; the moments lower that metal by about 40 meV per Y atom), hcp Mg, ω-Zr (lower in r²SCAN than its usual form) and O₂ molecules.", "Our list of phases has no other structure of this formula, so none was compared.", "The gap in r²SCAN is typically 20 to 30% too narrow, by our tests."], "structure": {"cell": {"a": 5.408, "b": 5.687, "c": 9.517, "beta": 123.51}, "sites": [["Y", "4e", 0.2239, 0.0629, 0.7464], ["Mg", "2a", 0, 0, 0], ["Zr", "2d", 0.5, 0, 0.5], ["O", "4e", 0.1273, 0.1948, 0.4361], ["O", "4e", 0.2343, 0.6977, 0.4281], ["O", "4e", 0.3825, 0.0566, 0.252]], "relaxed_in": "r²SCAN", "before_relaxation": {"source": "a guess, made by putting other elements into a known structure and scaling its cell", "space_group": "P2_1/c", "cell": {"a": 5.508, "b": 5.813, "c": 9.652, "beta": 124.42}, "sites": [["Y", "4e", 0.2284, 0.0659, 0.747], ["Mg", "2a", 0, 0, 0], ["Zr", "2d", 0.5, 0, 0.5], ["O", "4e", 0.1469, 0.1895, 0.4453], ["O", "4e", 0.2494, 0.7057, 0.4364], ["O", "4e", 0.3712, 0.0431, 0.2573]]}}, "values": {"formation_energy_eV_per_atom": -3.624, "energy_above_hull_meV_per_atom": 51, "cohesive_energy_eV_per_atom": 6.89, "band_gap_eV": 5.05, "gap_is_direct": false, "least_direct_gap_eV": 5.27, "density_g_per_cm3": 5.3, "volume_Å3_per_atom": 12.2, "magnetic_order": "none", "dimensions_of_bonding": 3, "is_polar": false, "nearest_neighbours_Å": {"Mg–O": 2.07, "Zr–O": 2.07, "Y–O": 2.23}, "neighbours": {"Y": "8 O at 2.23 to 2.96 Å [1 more O at 3.36 Å]", "Mg": "6 O (2 at 2.07, 2 at 2.08 and 2 at 2.16 Å) [MgO₆ octahedron, angles 86 to 94°]", "Zr": "6 O (2 at 2.07 and 4 at 2.10 Å) [ZrO₆ octahedron, angles 87 to 93°]", "O1": "1 Zr at 2.07 Å, 1 Mg at 2.08 Å and 3 Y (1 at 2.26, 1 at 2.54 and 1 at 2.80 Å)", "O2": "1 Mg at 2.07 Å, 1 Zr at 2.10 Å and 3 Y (1 at 2.25, 1 at 2.49 and 1 at 2.96 Å)", "O3": "1 Zr at 2.10 Å, 1 Mg at 2.16 Å and 2 Y at 2.23 and 2.32 Å"}, "shortest_distances_of_other_pairs_Å": {"Y–Mg": 3.16, "Y–Zr": 3.2, "Y–Y": 3.76, "Mg–Zr": 3.92}, "lowest_mixture_of_other_formulas": [{"formula": "Y4Zr3O12", "space_group": "P-1", "share_of_atoms": 0.633, "formation_energy_eV_per_atom": -3.844, "structure_is_from": "the Materials Project"}, {"formula": "MgO", "space_group": "Fm-3m", "share_of_atoms": 0.2, "formation_energy_eV_per_atom": -2.973, "structure_is_from": "the Materials Project"}, {"formula": "Y2O3", "space_group": "Ia-3", "share_of_atoms": 0.167, "formation_energy_eV_per_atom": -3.871, "structure_is_from": "the Materials Project"}], "energy_above_that_mixture_meV_per_atom": 51}, "notes_on_the_results": {"notes": ["Through its 8 O, Y shares faces with 1 Mg and 1 Zr, edges with 4 Y, 2 Mg and 2 Zr, and corners with 6 Y, 1 Mg and 1 Zr. Through its 6 O, Mg shares faces with 2 Y, edges with 4 Y, and corners with 2 Y and 6 Zr. Through its 6 O, Zr shares faces with 2 Y, edges with 4 Y, and corners with 2 Y and 6 Mg.", "No moments survive from a start with parallel spins.", "The band gap is indirect, from Γ to the zone-boundary point k = (0.5, 0, 0). The least direct gap lies at a point near k = (0.48, 0, −0.18). Here k is in the reciprocal axes of the conventional cell."]}, "run_times": {"relaxation_and_ground_state": ["The learned potential PET-MAD, first guess at the structure, which DFT may not use (20 atoms): 18 s on 4 vCPUs (Intel Xeon).", "r²SCAN single point (20 atoms, 36 k-points, spin-polarised): 14 s on 4 vCPUs (AMD EPYC).", "r²SCAN single point (20 atoms, 160 k-points): 7 s on 16 vCPUs (AMD EPYC).", "r²SCAN relaxation (20 atoms, 36 k-points, 5 steps): 11 s on 16 vCPUs (AMD EPYC).", "r²SCAN single point with band energies (20 atoms, 36 k-points, bands at 98 k-points): 13 s on 16 vCPUs (AMD EPYC).", "r²SCAN single point with band energies, 2 runs (20 atoms, 36 k-points): 14 s (bands at 21 k-points) and 14 s (bands at 10 k-points) on 4 vCPUs (AMD EPYC).", "Together these used 12 vCPU-minutes."]}}